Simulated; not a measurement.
{"property": "XPS core-level shifts at a defect", "host": "wurtzite ZnO", "formula": "ZnO", "space_group": "P6_3mc", "defect": "Ag on a site of Zn", "symbol": "Ag_Zn(-1)", "charge": -1, "series": ["Core-level shifts of the host's atoms around a guest on a site of Zn in wurtzite ZnO"], "method": "Every value is calculated by DFT, and not measured, in the plane-wave PAW program VASP 6.6.1. The cell has 140 sites, on a lattice from r²SCAN in our DFT code, with one mean-value k-point, a cutoff of 410 eV, a finer grid for the density than usual and the PAW files Ag, O and Zn. The start is the lowest state of this charge in an earlier search of many sites, shapes and spins, in r²SCAN and HSE06. Its relaxation is in the meta-GGA r²SCAN, as a closed shell. That state's bonds, charges and core levels are used to choose at most three atoms, within 5.5 Å of the defect. On that structure, r²SCAN, the screened hybrid HSE06 and the GGA PBEsol give each one's binding energy as the difference of two total energies (ΔSCF), without and with a whole core hole. Its electron leaves the cell, the valence electrons relax, and the atoms and the other core electrons are held. The hole has no spin, and there is no spin–orbit coupling. Such an energy holds a constant of the PAW file, so only its shift is given, from a reference in the same supercell. Our own code aligns each cell with the perfect one by its far atoms' core levels, and takes out the potential of a charged defect's images, as Kumagai and Oba's point charges (Phys. Rev. B 89, 195205) in the crystal's calculated static permittivity. Bader charges are from critic2, with the smooth valence density summed in the whole density's basins, so they can differ from all-electron ones. The warm-ups start from neutral atoms' density, which in a charged cell draws a harmless warning from VASP's mixer (BRMIX).", "definitions": "A positive shift is to a higher binding energy. It's that between two peaks of one sample, with one Fermi level, in the limit of few defects. A defect that moves the Fermi level also moves all the peaks together, which isn't counted. A charged defect's own potential is counted, with no screening by free carriers or by a nearby defect of the other sign. The initial-state part is from the Kohn–Sham core level in the ground state, and the screening part is the rest, which is negative where the electrons screen the hole better than at the reference. The final state is the one that an SCF with a closed shell reached, and there are no satellites, widths or intensities. Few atoms lie beside a dilute defect, so a shift doesn't show that its peak could be seen. A small v is a vacancy.", "lab_check": "This method missed its lab check, whose mark was a mean miss of 25%. On 36 shifts of a host's atom with one or two known bonds changed, r²SCAN's mean miss was 0.63 eV, or 56% of the measured shifts' mean size (59% in HSE06 and 52% in PBEsol). Of the 34 that were measured at 0.3 eV or more, it gave 33 the right sign and 1 almost no shift, but it gave the smaller shift of Si–H in silicon the wrong sign. All are lines of O, C, Si, Ge or As, so no metal's line was checked, and none was measured at a lone defect in a bulk crystal. They are of the same bond at a surface, at an interface or in a film, where its strain, screening and charge differ. Our shift was too large in 13 of the 14 where our defect was charged (mostly O–H), and too small in 15 of the 22 where it was neutral. On 6 shifts between two forms of a guest, mostly in heavily doped or implanted samples, r²SCAN's mean miss was 2.55 eV (89%), with every sign right. Most of that miss is from two shifts in SiO₂ between forms of opposite charge, which it made about 2.5 times too large.", "known_error": "In our tests in r²SCAN, a cell about twice as large moved 35 shifts at 16 charged defects by a mean 0.02 eV (1.5% of their mean size) and at most 0.08, and 12 shifts at 6 neutral ones by a mean 0.04 eV (6%) and at most 0.15, at a deep defect in silicon. A cutoff of 600 eV with harder PAW files for the light elements moved 20 shifts by a mean 0.01 eV (0.7%). Like atoms' core levels in the perfect cells differ by up to 0.04 eV, and mostly by under 0.01, so a shift of under 0.1 eV means little. Searching 61 defects again, with three times the random moves, found a lower state at 7 of their 183 stable charges (4%).", "notes": ["Ag's own line isn't given, as this defect is the reference for Ag's other forms in this crystal."], "lines": [{"line": "O 1s", "atom": "O5", "which": "the O whose bonds the defect changes most, or one of several such, which is on or near a site of its own, 2.3 Å from the nearest part of the defect", "neighbours_in_r²SCAN": "3 Zn at 1.91 to 1.92 Å and 1 Ag at 2.30 Å", "Bader_charge_in_r²SCAN_e": -1.24, "against": "the line of O in the perfect crystal", "shift_eV": {"r²SCAN": -1.07, "HSE06": -1.09, "PBEsol": -1.0}, "agreement_between_methods": "The three methods agree on the sign. They span 0.09 eV, or 9% of their mean size.", "parts_in_r²SCAN_eV": {"initial_state": -0.97, "screening": -0.1}, "alignment_and_images_included_in_r²SCAN_eV": -0.28, "reference_sites_in_r²SCAN": [{"neighbours": "4 Zn at 1.97 to 1.98 Å", "Bader_charge_e": -1.27}]}, {"line": "Zn 2p", "atom": "Zn9", "which": "of the Zn at and around the defect, the one with the largest initial-state shift, which is on or near a site of its own, 3.2 Å from the nearest part of the defect", "neighbours_in_r²SCAN": "4 O at 1.91 to 1.99 Å", "Bader_charge_in_r²SCAN_e": 1.27, "against": "the line of Zn in the perfect crystal", "shift_eV": {"r²SCAN": -0.54, "HSE06": -0.56, "PBEsol": -0.52}, "agreement_between_methods": "The three methods agree on the sign. They span 0.04 eV, or 7% of their mean size.", "parts_in_r²SCAN_eV": {"initial_state": -0.5, "screening": -0.04}, "alignment_and_images_included_in_r²SCAN_eV": -0.27, "reference_sites_in_r²SCAN": [{"neighbours": "4 O at 1.97 to 1.98 Å", "Bader_charge_e": 1.27}]}], "structure_in_r²SCAN": {"shape": "One Ag lies on a 4-fold site of Zn, with 4 O at 2.28 to 2.30 Å.", "largest_force_eV_per_Å": 0.02, "triplet_above_the_closed_shell_at_this_structure_and_k_point_eV": 1.8, "nearest_and_most_shifted_atoms": {"columns": "atom, x, y and z (Å from the defect's middle), Bader charge (e), and initial-state shift (eV; O 1s and Zn 2p) from its own site in the perfect crystal, or for one of the defect's own atoms from its reference", "rows": ["Ag1 0.000 0.000 0.000 +0.54 –", "O2 0.011 0.007 2.281 -1.25 -0.86", "O3 -1.837 1.085 -0.827 -1.24 -0.95", "O4 0.011 -2.132 -0.835 -1.24 -0.96", "O5 1.850 1.081 -0.825 -1.24 -0.97", "Zn6 0.009 -1.901 2.537 +1.27 -0.44", "Zn7 -1.639 0.962 2.540 +1.27 -0.44", "Zn8 1.660 0.962 2.539 +1.27 -0.44", "Zn9 -3.241 0.010 -0.098 +1.27 -0.50", "Zn10 -1.619 -2.817 -0.102 +1.27 -0.49", "Zn11 3.259 0.010 -0.097 +1.27 -0.50", "Zn12 1.639 -2.817 -0.100 +1.27 -0.49", "Zn13 -1.617 2.838 -0.093 +1.27 -0.49", "Zn14 1.634 2.836 -0.094 +1.27 -0.49", "Zn15 -1.609 0.950 -2.727 +1.27 -0.49", "Zn16 0.009 -1.866 -2.735 +1.27 -0.50", "Zn17 1.626 0.948 -2.725 +1.27 -0.50"]}, "primitive_cell_Å": ["3.2354 0.0000 0.0000", "-1.6177 2.8020 0.0000", "0.0000 0.0000 5.2115"], "supercell_matrix": [[2, 4, -1], [1, -3, -1], [-4, -3, -1]], "nearest_image_Å": 12.4}, "run_times": ["r²SCAN relaxation in VASP, with core levels and a triplet's single point (140 atoms): 954 s on 16 vCPUs (AMD EPYC).", "r²SCAN relaxation of the perfect cell in VASP, with core levels (140 atoms): 606 s on 16 vCPUs (AMD EPYC).", "r²SCAN single point in VASP, and its Bader charges in critic2, 2 runs (140 atoms): 339 to 525 s each on 16 vCPUs (AMD EPYC).", "r²SCAN single points without a core hole and with each, in VASP, from a semilocal warm-up, 3 runs (140 atoms): 648 to 1,023 s each on 16 vCPUs (AMD EPYC).", "HSE06 single point without a core hole, in VASP, from a semilocal warm-up, 2 runs (140 atoms): 999 to 1,254 s each on 16 vCPUs (AMD EPYC, Intel Xeon).", "HSE06 single point with a core hole, in VASP, from a semilocal warm-up, 4 runs (140 atoms): 1,057 to 1,996 s each on 16 vCPUs (AMD EPYC, Intel Xeon).", "PBEsol single points without a core hole and with each, in VASP, from a semilocal warm-up, 3 runs (140 atoms): 350 to 560 s each on 16 vCPUs (AMD EPYC).", "PBEsol single point without a core hole, in VASP, from a semilocal warm-up (140 atoms): 241 s on 16 vCPUs (AMD EPYC)."]}